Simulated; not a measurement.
{"formula": "Y2Mn2Zn15", "space_group": "R-3m", "property": "altermagnetism and spin splitting", "method": {"name": "r²SCAN", "program": "dft", "known_error": "Its classing of a given order agreed with a second analysis for all 137 antiferromagnets in our tests, so it is as sure as the calculated order and structure."}, "notes": ["These values belong to the calculated collinear order, which may well not be the real one, and another order would have others.", "The remaining notes are on the crystal's structure and ground state.", "r²SCAN can give a metal moments that are too large, or that the real one lacks, and can choose the wrong order."], "structure": {"cell": {"a": 8.878, "c": 13.024}, "sites": [["Y", "6c", 0, 0, 0.3395], ["Mn", "6c", 0, 0, 0.0971], ["Zn", "9d", 0.5, 0, 0.5], ["Zn", "18f", 0.2911, 0, 0], ["Zn", "18h", 0.1641, 0.8359, 0.4843]], "relaxed_in": "r²SCAN", "starting_structure": "a calculated one from the Alexandria database"}, "values": {"is_altermagnet": false, "largest_spin_moment_within_a_sphere_μB": 3.79}, "ground_state": {"method": "r²SCAN", "program": "dft", "energy_above_hull_meV_per_atom": 12, "magnetic_order": "antiferromagnetic"}, "notes_on_the_results": {"notes": ["In the calculated order, spins are opposed in all of the Mn–Mn pairs at 2.53 Å. The real crystal's pattern can be another.", "It isn't an altermagnet, since a translation takes one spin's atoms to the other's, which makes the two spins' bands the same at every k-point. None of the orders that were searched is one."]}}